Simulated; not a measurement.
{"formula": "Eu2GeOsO8", "space_group": "C2", "property": "magnetic moments under pressure", "method": {"name": "r²SCAN, from cells of slightly less and more volume with the shape and atoms relaxed, at 0 K", "program": "dft", "known_error": "In our tests of r²SCAN on three strongly magnetic metals, the net moment's fall with pressure was within 12% of the measured one in two of them, but three times too small in YFe₂, and in 29 crystals whose d ln m/d ln V was 1 or more, another meta-GGA found no magnetic order in half, and typically differed by a factor of two in the rest."}, "notes": ["The values leave out spin–orbit coupling.", "The remaining notes are on the crystal's structure and ground state.", "r²SCAN can make the volume of a compound of divalent Eu 5% too small. It also binds trivalent Eu too weakly, by about 0.6 eV for each Eu atom beyond its usual error, in our test against measurement.", "r²SCAN can give a metal moments that are too large, or that the real one lacks, and can choose the wrong order."], "caution": "The crystal's structure or ground state is in some doubt; see the notes after the results.", "values": {"log_moment_slope_with_log_volume": 0.01, "hydrostatic_bulk_modulus_GPa": 117}, "structure": {"cell": {"a": 7.064, "b": 11.393, "c": 4.95, "beta": 130.15}, "sites": [["Eu", "2a", 0, 0, 0], ["Eu", "2b", 0, 0.2722, 0.5], ["Ge", "2a", 0, 0.5166, 0], ["Os", "2b", 0, 0.7221, 0.5], ["O", "4c", 0.1308, 0.8308, 0.3953], ["O", "4c", 0.1576, 0.4302, 0.9105], ["O", "4c", 0.1985, 0.6023, 0.3983], ["O", "4c", 0.2304, 0.1781, 0.064]], "relaxed_in": "r²SCAN", "starting_structure": "a guess, made by putting other elements into another crystal's structure, and relaxing or resizing it with learned potentials"}, "ground_state": {"method": "r²SCAN", "program": "dft", "energy_above_hull_meV_per_atom": 0, "magnetic_order": "ferromagnetic", "kind_of_order_is_decided_in_this_method": false}, "notes_on_the_results": {"notes": ["With 2% less and more volume (steps of 0.02 in ln V), and the shape and atoms relaxed, in the same magnetic order, the pressure changes by +2.45 and −2.21 GPa, which is a bulk modulus of 117 GPa. Each 1% of volume changes a by 0.27%, b by 0.49% and c by 0.18%, and the angles too.", "The integral of the spin density's size, which is 1.19 μB per atom, changes by −0.03% when squeezed and by +0.02% when stretched, so d ln m/d ln V is 0.01. The net moment doesn't change.", "The remaining notes are on the crystal's structure and ground state.", "Its Eu has a moment of about 6 μB, which marks it as trivalent, or nearly so. The real trivalent ion has no moment in its ground state, since its orbital moment, which is left out here, cancels its spin. r²SCAN also puts its one empty majority-spin 4f level at or just above the Fermi level, which closes any real gap or makes it far too narrow.", "The magnetic order is undecided, since an order that lay near or below parallel spins in rougher runs has no final run on this structure.", "A distortion to a lower symmetry strains the crystal by up to 0.2% and shifts atoms by up to 0.01 Å, which is averaged out in the structure that is given.", "r²SCAN puts europium's filled 4f states too high, which often closes a gap, and then makes its magnetic order unreliable. In that functional the crystal's electrons nearly fill whole bands, so the real one may well be a semiconductor.", "The ground state leaves out spin–orbit coupling, which is strong on Os, and can change or remove the moments, and with them the order and any gap.", "A further run with spin–orbit coupling ended with markedly other moments than the ground state's, which may or may not be the coupling's doing."]}, "run_times": {"this_property": ["r²SCAN relaxation in a fixed cell, 11 runs (24 atoms, 336 k-points, spin-polarised): from 4.4 min (2 steps) to 20 min (5 steps) on 16 vCPUs, summing to 2.2 h."]}}